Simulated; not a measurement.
{"formula": "MnSb2O6", "space_group": "P-31m", "property": "magnetocrystalline anisotropy and orbital moments", "method": {"name": "r²SCAN with spin–orbit coupling, by second variation with a local stand-in for r²SCAN's exchange–correlation kernel in the spins' response", "program": "dft", "known_error": "On insulators with first-row d³ or high-spin d⁵ ions in our tests, it missed the measured anisotropy by up to 0.35 meV per magnetic atom."}, "notes": ["These values belong to the calculated collinear order, which may well not be the real one, and another order would have others.", "In the calculated order, spins are opposed in all of the Mn–Mn pairs at 4.66 Å and in none at 5.22 Å. The real crystal's pattern can be another.", "Spin–orbit coupling is added to the collinear state by second variation. In r²SCAN the spin moments within atomic spheres are Mn ±4.33 μB. This calculation leaves out the U, so its moments and gap differ from the ground state's. Without spin–orbit coupling, and on a rough k-mesh, the gap is about 1.5 eV.", "The finest k-mesh has 384 points, with 126 empty bands and a smearing of 0.05 eV.", "The anisotropy is for 0 K, and includes the dipolar energy.", "The remaining notes are on the crystal's structure and ground state.", "A real form can lie above another if it is made at high pressure or temperature. DFT can also misrank two forms, as r²SCAN puts rutile above anatase, and hcp Co above bcc.", "In our tests on oxides of divalent Mn or Ni, the gap in r²SCAN with a U was mostly too narrow, by up to 1.8 eV.", "r²SCAN+U can choose the wrong magnetic order, or give one to a crystal that really has none."], "caution": "Some of these results are doubtful; see the notes after them.", "structure": {"cell": {"a": 5.219, "c": 4.66}, "sites": [["Mn", "1a", 0, 0, 0], ["Sb", "2d", "1/3", "2/3", 0.5], ["O", "6k", 0.3576, 0, 0.2698]], "relaxed_in": "r²SCAN+U (U = 1.7 eV on Mn)", "starting_structure": "a measured one from the Crystallography Open Database"}, "values": {"anisotropy_constant_MJ_per_m3": -0.15, "anisotropy_energy_meV_per_magnetic_atom": -0.11, "easy_plane_at_right_angles_to": "c", "direction_is_clear_of_the_known_error": false}, "ground_state": {"method": "r²SCAN+U", "program": "dft", "energy_above_hull_meV_per_atom": 27, "magnetic_order": "antiferromagnetic"}, "notes_on_the_results": {"notes": ["The spins come out lying in the plane at right angles to c. Along c they cost 0.106 meV per magnetic atom more, so K = −0.155 MJ/m³. In our tests on insulators semilocal functionals have missed by as much as this K, so which direction is easiest is in some doubt.", "In meV per magnetic atom, the energy along [1 −1 0] less that along c is made of −0.023 from spin–orbit coupling in second variation and −0.083 from the dipolar fields of every atom's moment, an anion's too (without a sample's shape). Half the change in each element's spin–orbit energy is Mn −0.010, Sb −0.009, O −0.004. That splits what two elements cause together equally between them, and would add up to the first part if second order were exact.", "Orbital moments within atomic spheres are all under 0.002 μB.", "The remaining notes are on the crystal's structure and ground state.", "The crystal lies 27 meV per atom above another structure of this formula, a measured one (COD 1530956) in space group P321.", "In rougher runs, whose k-points may differ, another magnetic order has nearly the lowest one's energy, and a gap in r²SCAN+U that is about 0.3 eV narrower."]}, "run_times": {"this_property": ["r²SCAN single point with force-theorem magnetic anisotropy (18 atoms, 48 k-points, spin-polarised): 29 s on 4 vCPUs (AMD EPYC).", "r²SCAN single point with force-theorem magnetic anisotropy (18 atoms, 48 k-points, 384-point k-mesh for the non-self-consistent bands, spin-polarised): 35 s on 16 vCPUs (AMD EPYC).", "pymatgen, Ewald sums of magnetic dipoles: 1 s on 4 vCPUs (AMD EPYC).", "Together these used 11 vCPU-minutes."]}}